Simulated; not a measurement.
{"formula": "Ni3RhSi2", "space_group": "Pmc2_1", "property": "plasma frequency and Fermi velocity", "method": {"name": "r²SCAN", "program": "The DFT code and BoltzTraP2 26.3.1", "known_error": "In our tests on 28 metals, its plasma frequencies missed the measured ones by 13% in the median and were mostly too high, most of all in the magnets Fe and FeSn, at 1.7 and 2.6 times the measured."}, "notes": ["BoltzTraP2 interpolated the bands from 252 irreducible k-points. The sums over the Fermi surface are at 300 K, without spin–orbit coupling. The plasma frequency is Drude's, unscreened. All electrons are taken to have one mean free path λ, which isn't calculated. Correlations that make electrons heavier are left out."], "structure": {"cell": {"a": 3.599, "b": 6.893, "c": 5.549}, "sites": [["Ni", "2a", 0, 0.0738, 0], ["Ni", "2a", 0, 0.3004, 0.3976], ["Ni", "2b", 0.5, 0.1874, 0.6882], ["Rh", "2b", 0.5, 0.4244, 0.078], ["Si", "2a", 0, 0.3767, 0.7925], ["Si", "2b", 0.5, 0.1195, 0.2892]], "relaxed_in": "r²SCAN", "starting_structure": "a calculated one from the Alexandria database"}, "values": {"plasma_frequency_eV": 2.91, "rms_fermi_velocity_1e5_m_per_s": 3.54, "resistivity_times_mean_free_path_1e-16_ohm_m2": 22.6, "lowest_plasma_frequency_eV": 2.11, "highest_plasma_frequency_eV": 3.58, "resistivity_times_mean_free_path_along_best_axis_1e-16_ohm_m2": 16.1, "resistivity_times_mean_free_path_along_worst_axis_1e-16_ohm_m2": 37.0}, "ground_state": {"method": "r²SCAN", "program": "dft", "energy_above_hull_meV_per_atom": 0, "magnetic_order": "none"}, "notes_on_the_results": {"notes": ["The plasma frequency is 3.58 eV along a, 2.85 along c and 2.11 along b, with a root mean square of 2.91. On their own k-mesh, these sums have 0.30 states per eV and atom at the Fermi level.", "The resistivity times λ is 16.1 × 10⁻¹⁶ Ω m² along a, 22.9 along c and 37.0 along b, with a harmonic mean of 22.6."]}, "run_times": {"this_property": ["r²SCAN single point with band energies, 3 runs (12 atoms, 320 k-points): from 14 s (bands at 105 k-points) to 23 s (bands at 320 k-points) on 16 vCPUs (AMD EPYC), summing to 58 s.", "BoltzTraP2, band interpolation and Boltzmann transport, 2 runs (12 atoms, 6 bands): 4 s (105 irreducible k-points) and 4 s (252 irreducible k-points) on 4 vCPUs (AMD EPYC).", "Together these used 16 vCPU-minutes."]}}